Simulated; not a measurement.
{"formula": "BaSn2VCl8", "space_group": "P-1", "property": "band gap", "method": {"name": "HSE06, without phonons or spin–orbit coupling, but for the values that name the coupling", "program": "dft", "known_error": "In our tests on 44 magnetic insulators of 3d metals, HSE06 missed the measured gap, mostly an edge of absorption, by 0.7 eV on average, and was usually too wide."}, "notes": ["Whether the gap is direct is judged in the zone of the magnetic cell, which is twice as large as the crystal's primitive cell and folds its bands.", "Excitations within a partly filled d shell can absorb light far below this gap.", "That is with the moments along c, and is only an estimate, since a magnet's band edges may be other states in the two methods.", "The remaining notes are on the crystal's structure and ground state.", "r²SCAN+U+rVV10 can choose the wrong magnetic order, or give one to a crystal that really has none."], "caution": "The crystal's structure or ground state is in some doubt; see the notes after the results.", "values": {"band_gap_eV": 3.22, "gap_type": "indirect", "least_direct_gap_eV": 3.26, "band_gap_with_spin_orbit_eV": 3.17, "sizes_of_the_largest_moments_within_atomic_spheres_μB": {"V": 2.48}}, "structure": {"cell": {"a": 5.857, "b": 7.024, "c": 7.978, "alpha": 90.02, "beta": 105.73, "gamma": 93.97}, "sites": [["Ba", "1a", 0, 0, 0], ["Sn", "2i", 0.5217, 0.5922, 0.2824], ["V", "1b", 0, 0, 0.5], ["Cl", "2i", 0.2111, 0.2272, 0.3459], ["Cl", "2i", 0.1374, 0.7293, 0.3576], ["Cl", "2i", 0.3585, 0.0407, 0.7633], ["Cl", "2i", 0.2547, 0.6141, -0.0272]], "relaxed_in": "r²SCAN+U+rVV10 (U = 1 eV on V)", "starting_structure": "a calculated one from the Alexandria database"}, "ground_state": {"method": "r²SCAN+U+rVV10", "program": "dft", "energy_above_hull_meV_per_atom": 52, "band_gap_eV": 2.48, "band_gap_with_spin_orbit_eV": 2.43, "magnetic_order": "antiferromagnetic"}, "notes_on_the_results": {"notes": ["The gap with spin–orbit coupling is HSE06's, less the 0.05 eV that the coupling takes from the gap in r²SCAN+U+rVV10 on this structure.", "The remaining notes are on the crystal's structure and ground state.", "The crystal's relaxation moved far from the starting structure."]}, "run_times": {"this_property": ["HSE06 single point with band energies (24 atoms, 18 k-points, bands at 7 k-points, spin-polarised): 66 s on 32 vCPUs (Intel Xeon)."]}}